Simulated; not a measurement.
{"series": "Interstitial Cu at the 90° Shockley partial (double period) in diamond-cubic elements", "what_changes": "the host", "about": "These values are gathered from the members' own records, and the series may have further members that aren't given here. A pair of members is compared in the methods that have both. The methods disagree on it if two put it in opposite orders, each by more than any stated margin, and it's otherwise too close to tell if one is within that margin. Signs are counted likewise. A percentage is null where the mean size is within the margin. Agreement between methods doesn't show that they're right.", "quantities": [{"quantity": "the binding energy at the best place found, with the Fermi level at mid-gap unless a note says otherwise, in eV (positive for attraction)", "methods_and_checks": ["Plane-wave PAW DFT, on periodic arrays of dislocations 1 to 4 nm apart. r²SCAN relaxed the structures, and the other methods are single points. This kind of calculation missed its small check against measurements. In Si, r²SCAN binds neutral O 44% and neutral B 90% more strongly than measured, and neutral Au 53% more weakly, though measurements average over sites. A weaker check of sites, mostly against images of nitride alloys, passed with 9 of 10: in eight cases in GaN, AlN and diamond (four from one experiment) r²SCAN puts the solute on the observed side of the core, as its size alone would, and in GaN it picks the dislocation that gathers more Al, but not the one that gathers more Mg. Binding energies in other hosts, and the charge levels, are unchecked."], "members": [{"member": "Si", "note": "Its charge is +1 at the core and +1 in the perfect crystal.", "r²SCAN": 0.39, "HSE06": 0.38, "dielectric-dependent r²SCAN hybrid": 0.38}, {"member": "Ge", "note": "Its charge is −1 at the core and +1 in the perfect crystal. Its record lists doubts.", "r²SCAN": 0.49, "HSE06": 0.51, "dielectric-dependent r²SCAN hybrid": 0.47}], "agreement": {"margin": 0.03, "all methods": {"on_each_member's_sign": {"agree": 2, "disagree": 0}, "on_each_pair's_order": {"agree": 1, "disagree": 0}}, "HSE06 against r²SCAN": {"on_each_member's_sign": {"agree": 2, "disagree": 0}, "on_each_pair's_order": {"agree": 1, "disagree": 0}, "mean_difference": 0.005, "mean_absolute_difference_as_percent_of_the_mean_size": 3.4, "mean_absolute_difference_in_changes_between_members_as_percent_of_their_mean_size": 30.0}, "dielectric-dependent r²SCAN hybrid against r²SCAN": {"on_each_member's_sign": {"agree": 2, "disagree": 0}, "on_each_pair's_order": {"agree": 1, "disagree": 0}, "mean_difference": -0.015, "mean_absolute_difference_as_percent_of_the_mean_size": 3.4, "mean_absolute_difference_in_changes_between_members_as_percent_of_their_mean_size": 10.0}}}]}